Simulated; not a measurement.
{"formula": "Mg3NiRh2In3", "space_group": "P-62m", "property": "plasma frequency and Fermi velocity", "method": {"name": "r²SCAN", "program": "The DFT code and BoltzTraP2 26.3.1", "known_error": "In our tests on 28 metals, its plasma frequencies missed the measured ones by 13% in the median and were mostly too high, most of all in the magnets Fe and FeSn, at 1.7 and 2.6 times the measured."}, "notes": ["BoltzTraP2 interpolated the bands from 693 irreducible k-points. The sums over the Fermi surface are at 300 K, without spin–orbit coupling. The plasma frequency is Drude's, unscreened. All electrons are taken to have one mean free path λ, which isn't calculated. Correlations that make electrons heavier are left out."], "structure": {"cell": {"a": 7.583, "c": 3.14}, "sites": [["Mg", "3f", 0.3891, 0, 0], ["Ni", "1a", 0, 0, 0], ["Rh", "2d", "1/3", "2/3", 0.5], ["In", "3g", 0.7212, 0, 0.5]], "relaxed_in": "r²SCAN", "starting_structure": "a calculated one from the Alexandria database"}, "values": {"plasma_frequency_eV": 4.88, "rms_fermi_velocity_1e5_m_per_s": 6.47, "resistivity_times_mean_free_path_1e-16_ohm_m2": 14.4, "lowest_plasma_frequency_eV": 3.87, "highest_plasma_frequency_eV": 5.31, "resistivity_times_mean_free_path_along_best_axis_1e-16_ohm_m2": 13.0, "resistivity_times_mean_free_path_along_worst_axis_1e-16_ohm_m2": 18.4}, "ground_state": {"method": "r²SCAN", "program": "dft", "energy_above_hull_meV_per_atom": 75, "magnetic_order": "none"}, "notes_on_the_results": {"notes": ["The plasma frequency is 5.31 eV in the ab plane and 3.87 along c, with a root mean square of 4.88. On their own k-mesh, these sums have 0.38 states per eV and atom at the Fermi level.", "The resistivity times λ is 13.0 × 10⁻¹⁶ Ω m² in the ab plane and 18.4 along c, with a harmonic mean of 14.4."]}, "run_times": {"this_property": ["r²SCAN single point with band energies, 2 runs (9 atoms, 351 k-points): 24 s (bands at 56 k-points) and 37 s (bands at 132 k-points) on 4 vCPUs (AMD EPYC).", "r²SCAN single point with band energies, 5 runs (9 atoms, 351 k-points): from 15 s (bands at 320 k-points) to 24 s (bands at 693 k-points) on 16 vCPUs (AMD EPYC), summing to 95 s.", "BoltzTraP2, band interpolation and Boltzmann transport, 4 runs (9 atoms, 5 bands): from 9 s (56 irreducible k-points) to 13 s (693 irreducible k-points) on 4 vCPUs (AMD EPYC), summing to 45 s.", "Together these used 32 vCPU-minutes."]}}